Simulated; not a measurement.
{"formula": "Tb2Ni3B6", "space_group": "Cmmm", "property": "magnetic moments under pressure", "method": {"name": "r²SCAN, from cells of slightly less and more volume with the shape and atoms relaxed, at 0 K", "program": "our DFT code", "known_error": "In our tests of r²SCAN on three strongly magnetic metals, the net moment's fall with pressure was within 12% of the measured one in two of them, but three times too small in YFe₂, and in 29 crystals whose d ln m/d ln V was 1 or more, another meta-GGA found no magnetic order in half, and typically differed by a factor of two in the rest; none of those tests used our PAW files with 4f in the core."}, "notes": ["The remaining notes are on the crystal's structure and ground state.", "Tb is calculated as trivalent, with its 4f electrons held in the core, so their moment and levels are left out. Its PAW file is pslibrary's, regenerated with an added f projector that was set by agreement with VASP."], "caution": "The crystal's structure or ground state is in some doubt; see the notes after the results.", "structure": {"cell": {"a": 7.723, "b": 8.643, "c": 3.469}, "sites": [["Tb", "4i", 0, 0.2253, 0], ["Ni", "2c", 0.5, 0, 0.5], ["Ni", "4g", 0.2734, 0, 0], ["B", "4h", 0.1134, 0, 0.5], ["B", "8q", 0.2347, 0.3512, 0.5]], "relaxed_in": "r²SCAN", "starting_structure": "a calculated one from the Materials Project"}, "values": {"log_moment_slope_with_log_volume": 4.02, "hydrostatic_bulk_modulus_GPa": 196}, "ground_state": {"method": "r²SCAN", "program": "our DFT code", "energy_above_hull_meV_per_atom": 14, "magnetic_order_without_4f_moments": "ferromagnetic", "kind_of_order_is_decided_in_this_method": false}, "notes_on_the_results": {"notes": ["With 2% less and more volume (steps of 0.02 in ln V), and the shape and atoms relaxed, in the same magnetic order, the pressure changes by +4.08 and −3.76 GPa, which is a bulk modulus of 196 GPa. Each 1% of volume changes a by 0.34%, b by 0.29% and c by 0.38%.", "The integral of the spin density's size, which is 0.07 μB per atom, changes by −8.81% when squeezed and by +7.28% when stretched, so d ln m/d ln V is 4.02. The net moment changes by −0.045 and +0.036 μB per formula unit.", "The remaining notes are on the crystal's structure and ground state.", "The magnetic order is undecided, since the lowest states are too close to rank with confidence. DFT often gives a metal weak moments, outside its 4f shells, that the real one lacks, so this one's may not be real."]}, "run_times": {"this_property": ["Our DFT code, r²SCAN relaxation in a fixed cell, 6 runs (11 atoms, 784 k-points, spin-polarised): from 23 s (2 steps) to 37 s (4 steps) on 16 vCPUs (AMD EPYC), summing to 3.0 min."]}}